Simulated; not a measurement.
{"formula": "C7H3BrFNO3", "space_group": "P2_1", "property": "orbital make-up of the electronic states", "method": {"name": "r²SCAN+rVV10, with Löwdin's projections of the states", "program": "our DFT code", "known_error": "In our tests on 61 crystals, our DFT code and VASP agreed within 0.05 eV on a centre and 1 point on a share nine times in ten, but another choice of orbitals often changes a share by 10 to 60% of itself, and typically moves a centre by 0.1 eV, or by 0.3 for an early metal's d and 0.7 for a metal's p."}, "notes": ["Our DFT code projects the states on free atoms' orbitals, made orthogonal by Löwdin's method, and our own script averages over energy, so counts and shares are approximate.", "A shell's centre is the mean energy of the middle 80% of its filled states, over all its element's atoms, and its marks are the means around their 10% and 90% points. Its count includes its share of the bonds, so a formally empty shell has one too.", "Energies are from the valence-band top, and states are counted down to −12 eV. A shell may have gaps between its marks, so its centre is a mean and needn't be a level. Weight in a distant band can pull a mark far out, and the centre too.", "The shares of the highest filled and the lowest empty state are means over any states that are degenerate with them. Those within 0.3 eV can differ, since a flatter band nearby can outweigh that state.", "The rest of the states lies in shells that aren't named, such as most elements' outer s, or in no orbital, as between the atoms.", "These states are calculated without spin–orbit coupling, which would split Br 4p.", "The remaining notes are on the crystal's structure and ground state.", "In a crystal of molecules, the gap in r²SCAN+rVV10 was typically 35 to 45% narrower than by G₀W₀ in our tests."], "caution": "Some of these results are doubtful; see the notes after them.", "structure": {"cell": {"a": 4.853, "b": 6.11, "c": 12.881, "beta": 96.82}, "sites": [["C", "2a", 0.0773, 0, 0.3003], ["C", "2a", 0.0902, 0.71, 0.176], ["C", "2a", 0.0984, 0.0885, 0.7757], ["C", "2a", 0.1113, 0.3815, 0.6497], ["C", "2a", 0.1807, 0.9175, 0.2117], ["C", "2a", 0.1976, 0.177, 0.6887], ["C", "2a", 0.3577, 0.0674, 0.1572], ["H", "2a", 0.1437, 0.1612, 0.328], ["H", "2a", 0.1726, 0.9308, 0.8054], ["H", "2a", 0.3646, 0.0432, 0.0734], ["O", "2a", 0.0655, 0.4618, 0.0404], ["O", "2a", 0.4227, 0.677, 0.0639], ["O", "2a", 0.4813, 0.2174, 0.2041], ["N", "2a", 0.1999, 0.6092, 0.0867], ["Br", "2a", 0.2624, 0.4946, 0.5336], ["F", "2a", 0.3812, 0.0635, 0.6415]], "relaxed_in": "r²SCAN+rVV10", "starting_structure": "a measured one from the Crystallography Open Database"}, "values": {"filled_shells": {"C 2p": {"electrons_per_atom": 2.5, "centre_eV": -5.13, "lower_mark_eV": -9.7, "upper_mark_eV": -0.9}, "H 1s": {"electrons_per_atom": 0.7, "centre_eV": -6.01, "lower_mark_eV": -10.0, "upper_mark_eV": -1.8}, "O 2p": {"electrons_per_atom": 4.4, "centre_eV": -3.33, "lower_mark_eV": -7.9, "upper_mark_eV": -0.5}, "N 2p": {"electrons_per_atom": 1.8, "centre_eV": -7.68, "lower_mark_eV": -8.7, "upper_mark_eV": -6.4}, "Br 4p": {"electrons_per_atom": 4.9, "centre_eV": -2.12, "lower_mark_eV": -5.4, "upper_mark_eV": -0.6}, "F 2p": {"electrons_per_atom": 5.3, "centre_eV": -5.95, "lower_mark_eV": -9.4, "upper_mark_eV": -3.2}}, "shares_within_0.3_eV_of_the_valence_band_top_percent": {"O 2p": 70, "C 2p": 14, "H 1s": 9, "Br 4p": 3, "the rest": 4}, "shares_within_0.3_eV_of_the_conduction_band_bottom_percent": {"O 2p": 41, "C 2p": 34, "N 2p": 21, "Br 4p": 2, "the rest": 3}, "shares_of_the_highest_filled_state_percent": {"O 2p": 70, "C 2p": 15, "H 1s": 8, "Br 4p": 3, "the rest": 4}, "shares_of_the_lowest_empty_state_percent": {"O 2p": 42, "C 2p": 34, "N 2p": 20, "Br 4p": 2, "the rest": 2}}, "ground_state": {"method": "r²SCAN+rVV10", "program": "our DFT code", "energy_above_hull_meV_per_atom": 501, "magnetic_order": "none"}, "notes_on_the_results": {"notes": ["What a shell has below the lowest energy that is counted, as in the 2s bands of N, O and F, is left out, so its count can be short. That limit may run through a band here, so the marks and centres of H 1s may depend on it.", "The remaining notes are on the crystal's structure and ground state.", "Its volume ends 5% smaller than in the measured structure from which it began. The calculation leaves out thermal and zero-point expansion."]}, "run_times": {"this_property": ["Our DFT code, r²SCAN+rVV10 single point with density of states (32 atoms, 60 k-points, 540-point k-mesh for the density of states): 73 s on 16 vCPUs (AMD EPYC)."]}}